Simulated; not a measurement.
{"formula": "Na2HfSnS4", "space_group": "P2/m", "property": "Bader charges", "method": {"name": "r²SCAN, with Bader's analysis of the density", "program": "our DFT code", "known_error": "In our tests on over 100 crystals, our DFT code's and VASP's mean charges of an element differed by 0.01 e in the median, and by about 0.3 e at most, in perchlorates, where our DFT code's match a calculation with all the electrons."}, "notes": ["Sites are numbered by element in the order of the structure's list, and are given only where an element's atoms differ by 0.05 e or more.", "A Bader charge is not an oxidation state: in a salt it's usually smaller, and in an alloy it also counts how the atoms share the space.", "Our own script averages the atoms' charges, and gives any maximum of the density on a bond between two like atoms of a non-metal or metalloid to those atoms.", "The values leave out spin–orbit coupling."], "caution": "The crystal's structure or ground state is in some doubt; see the notes after the results.", "structure": {"cell": {"a": 6.864, "b": 3.852, "c": 6.992, "beta": 108.36}, "sites": [["Na", "1a", 0, 0, 0], ["Na", "1f", 0, 0.5, 0.5], ["Hf", "1e", 0.5, 0.5, 0], ["Sn", "1g", 0.5, 0, 0.5], ["S", "2m", 0.2825, 0, 0.7817], ["S", "2n", 0.2747, 0.5, 0.2259]], "relaxed_in": "r²SCAN", "starting_structure": "a calculated one from the Alexandria database"}, "values": {"mean_charges_e": {"Na": 0.87, "Hf": 2.23, "Sn": 1.13, "S": -1.27}, "charges_of_unlike_sites_e": {"S1": -1.3, "S2": -1.25}, "mean_basin_volumes_Å3": {"Na": 9.5, "Hf": 12.8, "Sn": 20.8, "S": 30.7}}, "ground_state": {"method": "r²SCAN", "program": "our DFT code", "energy_above_hull_meV_per_atom": 65, "magnetic_order": "none"}, "notes_on_the_results": {"notes": ["The remaining notes are on the crystal's structure and ground state.", "In r²SCAN, a gap as narrow as this crystal's is often half the real one, or less."]}, "run_times": {"this_property": ["Our DFT code, r²SCAN single point with Bader charges (8 atoms, 490 k-points): 23 s on 16 vCPUs (Intel Xeon)."]}}